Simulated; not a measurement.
{"formula": "KSc(SeO3)2", "space_group": "Pnma", "property": "Bader charges", "method": {"name": "r²SCAN, with Bader's analysis of the density", "program": "our DFT code", "known_error": "In our tests on over 100 crystals, our DFT code's and VASP's mean charges of an element differed by 0.01 e in the median, and by about 0.3 e at most, in perchlorates, where our DFT code's match a calculation with all the electrons."}, "notes": ["A Bader charge is not an oxidation state: in a salt it's usually smaller, and in an alloy it also counts how the atoms share the space.", "Our own script averages the atoms' charges, and gives any maximum of the density on a bond between two like atoms of a non-metal or metalloid to those atoms.", "The remaining notes are on the crystal's structure and ground state.", "The gap in r²SCAN is typically 20 to 30% too narrow, by our tests."], "values": {"mean_charges_e": {"K": 0.88, "Sc": 2.18, "Se": 2.08, "O": -1.2}, "mean_basin_volumes_Å3": {"K": 19.1, "Sc": 8.5, "Se": 16.3, "O": 15.4}}, "structure": {"cell": {"a": 13.2, "b": 5.569, "c": 8.31}, "sites": [["K", "4c", 0.1261, 0.25, 0.0077], ["Sc", "4c", 0.3989, 0.25, 0.1993], ["Se", "4c", 0.2043, 0.25, 0.4917], ["Se", "4c", 0.4357, 0.25, 0.7886], ["O", "4c", 0.3278, 0.25, 0.4301], ["O", "4c", 0.4739, 0.25, 0.9821], ["O", "8d", -0.0016, 0.5142, 0.2104], ["O", "8d", 0.2062, 0.0122, 0.6201]], "relaxed_in": "r²SCAN", "starting_structure": "a calculated one from the Materials Cloud three-dimensional crystals database, as copied in the data set Massive Atomic Diversity"}, "ground_state": {"method": "r²SCAN", "program": "our DFT code", "energy_above_hull_meV_per_atom": 0, "magnetic_order": "none"}, "run_times": {"this_property": ["Our DFT code, r²SCAN single point with Bader charges (40 atoms, 60 k-points): 34 s on 16 vCPUs (AMD EPYC)."]}}